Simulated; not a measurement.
{"formula": "Fe3Ge2", "space_group": "R-3m", "property": "magnetic ground state among collinear orders", "method": {"name": "r²SCAN", "program": "dft", "known_error": "On metals of V to Ni other than oxides and halides in our tests, it told rightly whether a magnet has a net moment or is an antiferromagnet in 82 of 96, made strong magnets' net moments 14% too large on average, and gave moments to 13 of 22 that have no magnetic order. Its competing phases and elements may have used one too. Put on one zero, their energies agreed within 0.13 meV per atom in nine of ten, but about one magnetic run in fifty ended in another state."}, "notes": ["The moments are spins alone, and a site's is that within a sphere whose radius is about 0.4 of its atom's shortest bond.", "A label such as Ge1 counts that element's sites, in the structure's order.", "r²SCAN puts the magnetic metals Cr, Fe and Co too low in energy beside many of their compounds, so one that has been made can seem unstable, most of all where that element is among its competing phases.", "r²SCAN can give a metal moments that are too large, or that the real one lacks, and can choose the wrong order."], "caution": "Some of these results are doubtful; see the notes after them.", "structure": {"cell": {"a": 5.009, "c": 19.053}, "sites": [["Fe", "18h", 0.1649, 0.8351, 0.4398], ["Ge", "6c", 0, 0, 0.1153], ["Ge", "6c", 0, 0, 0.3325]], "relaxed_in": "r²SCAN", "starting_structure": "a guess, made by putting other elements into another crystal's structure, and relaxing or resizing it with learned potentials"}, "values": {"magnetic_order": "antiferromagnetic", "kind_of_order_is_decided_in_this_method": true, "net_moment_μB_per_formula_unit": 0.0, "site_moments_μB": {"Fe": [2.46, -2.46], "Ge1": [0.15, -0.15]}, "list_of_orders": [{"order": "the ground state's order (spins opposed in none of the Fe–Fe pairs at 2.47 Å, none at 2.55 Å, none at 2.64 Å and all at 4.09 Å)", "energy_meV_per_magnetic_atom": -2.5}, {"order": "parallel spins", "energy_meV_per_magnetic_atom": 0}, {"order": "spins opposed in none of the Fe–Fe pairs at 2.47 Å, none at 2.55 Å, all at 2.64 Å and all at 4.09 Å", "energy_meV_per_magnetic_atom": 54}, {"order": "spins opposed in none of the Fe–Fe pairs at 2.47 Å, none at 2.55 Å, all at 2.64 Å and none at 4.09 Å", "energy_meV_per_magnetic_atom": 79}]}, "measured": ["Measured on Fe1.5Ge (alloy, Ni2In type, P63/mmc): saturation moment per atom 0.84 μB."], "ground_state": {"method": "r²SCAN", "program": "dft", "energy_above_hull_meV_per_atom": 24}, "notes_on_the_results": {"notes": ["By their coarse meshes of k-points, the list's energies can be several meV off.", "Spins are parallel out to 3.70 Å, and opposed in all of the Fe–Fe pairs at 4.06 Å and in none at 4.34 Å. The spins form (001) layers 2.3 to 4.1 Å apart, two up and two down.", "This is the lowest state found from 15 collinear starts. The list's distances and energies, per Fe, are from rougher runs with fewer k-points, on the structure relaxed from parallel spins. With the two compared states relaxed and with the full k-points, this state lies 7.4 meV per Fe below parallel spins. The list leaves out further states, from +140 up."]}}